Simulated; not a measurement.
{"formula": "Al0.938Mo0.062N", "space_group": "P6_3mc", "property": "random alloy", "of": {"alloy": "Al1-xMoxN", "x": 0.062}, "method": {"name": "r²SCAN on a special quasirandom cell of 64 atoms, at 0 K and without the entropy of mixing; the gap is HSE06's without spin–orbit coupling, from that cell's highest filled level to its lowest empty one", "program": "The DFT code, and icet 4.0 for the arrangement", "known_error": "In our tests on 150 semiconductors to which it gave 1 to 4 eV, HSE06 missed the measured gap by 0.3 eV on average, and was up to about 1 eV too narrow in ionic ones."}, "notes": ["The gap is that of one small arrangement, whose outermost levels may lie on a few atoms, so it can differ in a larger cell.", "Al and Mo differ by an odd number of valence electrons. The cell has no spin and no defect to compensate that, where a real alloy may trap or compensate its carriers.", "In our tests two codes' mixing energies differed by up to 1.3 meV per atom, which here would be 0.04 eV in the interaction parameter.", "The cell holds only 2 Mo atoms, so it is a rough stand-in for a random alloy.", "The distances are means over each shared site's 4 nearest atoms.", "The formation energy is relative to fcc Al, bcc Mo and N₂ molecules."], "caution": "Some of these results are doubtful; see the notes after them.", "values": {"band_gap_eV": 1.9, "mixing_energy_meV_per_atom": 53.6, "interaction_parameter_eV_per_shared_site": 1.831, "formation_energy_eV_per_atom": -1.489, "density_g_per_cm3": 3.55, "volume_Å3_per_atom": 10.59, "volume_above_vegards_law_percent": 0.9, "mean_nearest_neighbour_distances_Å": {"Al–N": 1.89, "Mo–N": 2.09}}, "structure": {"cell": {"a": 3.122, "c": 5.019}, "sites": [[{"Al": 0.938, "Mo": 0.062}, "2b", "1/3", "2/3", 0], ["N", "2b", "1/3", "2/3", 0.3795]], "relaxed_in": "r²SCAN", "starting_structure": "one between the relaxed AlN and MoN, both begun in the structure of AlN, which is a measured one from the Crystallography Open Database"}, "ground_state": {"method": "r²SCAN", "program": "dft", "energy_above_hull_meV_per_atom": 74}, "notes_on_the_results": {"notes": ["MoN keeps this space group, but differs much from AlN in its atoms' places or its cell's shape, and the mixing energy and Vegard's law are taken from that form.", "Among measured and predicted phases the hull is of AlN (P6_3mc), Mo5N6 (P6_3/mcm) and Mo, and lies 20 meV per atom below those end members.", "Neither end member was found to have moments, and the cell was calculated without spin. Another cell, which was started with parallel spins on Mo, gave a mixing energy of 53.6 meV per atom, at x = 0.0625.", "Two Mo atoms in the cell lie only 2.31 Å apart, against 2.97 for the nearest two of Al, so its values may be those of bonded pairs.", "The structure is the supercell's average, in AlN's symmetry, and the atoms lie up to 0.43 Å from its sites. A learned potential took the relaxation's first steps, and DFT finished it."]}, "run_times": {"this_property": ["r²SCAN single point, 2 runs (4 atoms): 4 s (320 k-points, spin-polarised) and 5 s (1,152 k-points) on 4 vCPUs (Intel Xeon).", "r²SCAN relaxation (4 atoms, 320 k-points, 5 steps): 5 s on 4 vCPUs (Intel Xeon).", "r²SCAN single point with band energies, 2 runs (4 atoms, 320 k-points): 6 s (bands at 129 k-points) and 6 s (bands at 3 k-points) on 4 vCPUs (Intel Xeon).", "The learned potential PET-MAD, first guess at the structure, which DFT may not use (4 atoms): 18 s on 4 vCPUs (AMD EPYC).", "r²SCAN single point, 10 runs: from 4 s (4 atoms, 864 k-points, light settings) to 29 s (8 atoms, 432 k-points, spin-polarised, light settings) on 4 vCPUs (Intel Xeon), summing to 2.0 min.", "r²SCAN single point, 2 runs (64 atoms, 7×7×7 k-mesh): 2.1 to 5.5 min each on 16 vCPUs.", "r²SCAN relaxation, 5 runs (4 atoms, spin-polarised): from 17 s (405 k-points, 4 steps) to 35 s (864 k-points, 10 steps) on 4 vCPUs (Intel Xeon), summing to 2.3 min.", "r²SCAN relaxation, 4 runs: from 16 s (4 atoms, 5,324 k-points, 6 steps) to 3.5 min (64 atoms, 4×4×4 k-mesh, spin-polarised, 7 steps) on 16 vCPUs (Intel Xeon), summing to 9.2 min.", "r²SCAN single point with band energies (4 atoms, 1,183 k-points, bands at 330 k-points): 9 s on 4 vCPUs (Intel Xeon).", "r²SCAN single point with band energies, 3 runs (64 atoms, 3×3×3 k-mesh): from 20 s (bands at 15 k-points) to 84 s (bands at 60 k-points) on 16 vCPUs, summing to 2.4 min.", "The learned potential PET-OMat, relaxations of the shaken end members, with the choice of their supercell (64 atoms): 38 s on 4 vCPUs (AMD EPYC).", "icet and the learned potential PET-OMat, search for a special quasirandom structure, and its relaxation to start DFT from (64 atoms): 23 s on 4 vCPUs (Intel Xeon).", "HSE06 single point with band energies (64 atoms, 18 k-points, bands at 5 k-points): 1.8 min on 32 vCPUs (Intel Xeon).", "Together these used 6.5 vCPU-hours.", "Its runs, timed or not, include those on its pure end members."]}}